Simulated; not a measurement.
{"formula": "Sc2SbSe", "space_group": "Pmmn", "property": "relaxed structure and formation energy", "method": {"name": "r²SCAN", "program": "dft", "known_error": "On compounds other than oxides and halides in our tests, it missed measured formation enthalpies by 0.06 eV per atom and volumes by 1.6% on average. Its competing phases and elements may have used any of our builds. Put on one zero, their energies agreed within 0.13 meV per atom in nine of ten, but about one magnetic run in fifty ended in another state."}, "notes": ["A learned potential took the relaxation's first steps, and DFT finished it. No distortion of lower symmetry was looked for, except any that an order of spins or orbitals brings, so the crystal may be unstable against one.", "The values with spin–orbit coupling rest on a further run, with no atom moved. All the others leave it out.", "The hull is built from a list of measured and predicted phases of these elements, in the same method. Most of those were relaxed by a learned potential and then loosely by DFT, which in a few left the potential's cell as it was.", "In our tests the cohesive energies of 22 transition metals missed by 0.4 eV per atom on average, and a compound carries its elements' errors in proportion.", "The states at the Fermi level are averaged over about 0.1 eV.", "The formation energy is relative to hcp Sc (ferromagnetic in r²SCAN, unlike the real metal; the moments lower that metal by about 40 meV per Sc atom), rhombohedral Sb and trigonal Se."], "values": {"formation_energy_eV_per_atom": -1.461, "energy_above_hull_meV_per_atom": 33, "cohesive_energy_eV_per_atom": 4.74, "band_gap_eV": 0.0, "states_at_fermi_level_per_eV_per_atom": 0.44, "unenhanced_sommerfeld_coefficient_mJ_per_K2_per_mol_of_atoms": 1.03, "density_g_per_cm3": 5.16, "volume_Å3_per_atom": 23.38, "magnetic_order": "none", "formation_energy_with_spin_orbit_eV_per_atom": -1.46, "band_gap_with_spin_orbit_eV": 0.0, "states_at_fermi_level_with_spin_orbit_per_eV_per_atom": 0.44, "dimensions_of_bonding": 3, "is_polar": false, "nearest_neighbours_Å": {"Sc–Se": 2.79, "Sc–Sb": 2.9}, "neighbours": {"Sc": "3 Se (1 at 2.79 and 2 at 2.82 Å), 3 Sb (2 at 2.90 and 1 at 2.92 Å) and 2 Sc at 3.30 and 3.36 Å", "Sb": "6 Sc (4 at 2.90 and 2 at 2.92 Å) [distorted trigonal prism]", "Se": "6 Sc (2 at 2.79 and 4 at 2.82 Å) [SeSc₆ trigonal prism]"}, "lowest_mixture_of_other_formulas": [{"formula": "Sc6Sb5Se", "space_group": "C2/m", "share_of_atoms": 0.6, "formation_energy_eV_per_atom": -1.242, "structure_is_from": "Alexandria"}, {"formula": "ScSe", "space_group": "P6_3/mmc", "share_of_atoms": 0.4, "formation_energy_eV_per_atom": -1.836, "structure_is_by_analogy": true}], "energy_above_that_mixture_meV_per_atom": 18}, "structure": {"origin_choice": 2, "cell": {"a": 4.016, "b": 6.66, "c": 6.992}, "sites": [["Sc", "4e", 0.25, 0.0021, 0.2383], ["Sb", "2a", 0.25, 0.25, 0.5827], ["Se", "2b", 0.25, 0.75, 0.9197]], "relaxed_in": "r²SCAN", "before_relaxation": {"source": "a calculated one from the Open Quantum Materials Database", "space_group": "Pmmn", "origin_choice": 2, "cell": {"a": 3.974, "b": 6.68, "c": 6.934}, "sites": [["Sc", "4e", 0.25, 0.0031, 0.2359], ["Sb", "2a", 0.25, 0.25, 0.5823], ["Se", "2b", 0.25, 0.75, 0.9193]]}}, "notes_on_the_results": {"notes": ["Through its 3 Se, Sc shares edges with 3 Sc, and corners with 9 Sc (Sc–Se–Sc 74 to 134°). That count leaves out Sb.", "The crystal lies 33 meV per atom above another structure of this formula, one built by analogy with a form of Sc₂SbS, in space group Pnma. That structure has a formation energy of −1.494 eV per atom and 23.4 Å³ per atom, and is listed with 16 atoms in its primitive cell. On its own mesh of k-points, that structure's gap is zero in r²SCAN.", "The ScSe in the mixture lies 33 meV per atom below a measured form, which is in space group Fm-3m (COD 1537916).", "The relaxed crystal is itself among the listed phases, one from OQMD.", "No lower state came from starting with parallel or opposed spins."]}, "run_times": {"relaxation_and_ground_state": ["The learned potential PET-MAD, first guess at the structure, which DFT may not use (8 atoms): 9 s on 4 vCPUs (Intel Xeon).", "r²SCAN single point, 13 runs: from 5 s (8 atoms, 210 k-points, light settings) to 94 s (16 atoms, 105 k-points, spin-polarised, light settings) on 4 vCPUs, summing to 4.5 min.", "r²SCAN relaxation (8 atoms, 192 k-points, 5 steps): 19 s on 4 vCPUs (Intel Xeon 6975P-C).", "r²SCAN single point with band energies (8 atoms, 224 k-points, bands at 222 k-points): 11 s on 16 vCPUs (Intel Xeon).", "r²SCAN single point with density of states (8 atoms, 108 k-points, 864-point k-mesh for the density of states): 19 s on 4 vCPUs (Intel Xeon).", "r²SCAN+SOC single point with density of states (8 atoms, 108 k-points, 864-point k-mesh for the density of states): 72 s on 4 vCPUs (Intel Xeon 6975P-C).", "Together these used 29 vCPU-minutes."]}}